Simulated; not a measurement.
{"formula": "Rb2LiPbF6", "space_group": "R-3m", "property": "electric field gradients and quadrupole couplings", "method": {"name": "r²SCAN", "program": "dft", "known_error": "In our tests on 74 crystals, 83 quadrupole couplings of various elements lay typically 10% from the measured ones, and within 25% four times in five, though small ones can be far off."}, "notes": ["The gradients are for atoms at rest. Vzz is the tensor's principal value of largest size. A coupling is the size of eQVzz/h, for the isotope's tabulated quadrupole moment Q (Stone, IAEA, INDC(NDS)-0833, 2021). A site's number counts its element's sites in the structure's order.", "Spin–orbit coupling is left out, which can move the gradients at and beside Pb. In our tests it moved some heavy elements' by next to nothing, and Bi's in Bi₂Se₃ by over half.", "We haven't compared a gradient at Pb1 and Pb2 with measurement, so the known error doesn't cover it.", "The remaining notes are on the crystal's structure and ground state.", "The gap of a halide in r²SCAN is typically 25 to 35% too narrow, by our tests."], "structure": {"cell": {"a": 6.143, "c": 32.474}, "sites": [["Rb", "6c", 0, 0, 0.1188], ["Rb", "6c", 0, 0, 0.2728], ["Li", "6c", 0, 0, 0.3937], ["Pb", "3a", 0, 0, 0], ["Pb", "3b", 0, 0, 0.5], ["F", "18h", 0.1638, 0.8362, 0.6168], ["F", "18h", 0.1607, 0.8393, 0.4638]], "relaxed_in": "r²SCAN", "starting_structure": "a calculated one from the Open Quantum Materials Database"}, "values": {"sites": {"Rb1": {"Vzz_1e21_V_per_m2": -1.74, "asymmetry": 0.0, "isotope": "87Rb", "quadrupole_coupling_size_MHz": 5.61, "highest_NQR_line_MHz": 2.8}, "Rb2": {"Vzz_1e21_V_per_m2": 3.57, "asymmetry": 0.0, "isotope": "87Rb", "quadrupole_coupling_size_MHz": 11.5, "highest_NQR_line_MHz": 5.76}, "Li": {"Vzz_1e21_V_per_m2": 0.36, "asymmetry": 0.0, "Vzz_axis": "along c", "isotope": "7Li", "quadrupole_coupling_size_MHz": 0.351, "highest_NQR_line_MHz": 0.175}, "Pb1": {"Vzz_1e21_V_per_m2": -12.8, "asymmetry": 0.0}, "Pb2": {"Vzz_1e21_V_per_m2": 2.32, "asymmetry": 0.0}, "F1": {"Vzz_1e21_V_per_m2": 2.06, "asymmetry": 0.03}, "F2": {"Vzz_1e21_V_per_m2": 12.9, "asymmetry": 0.01}}}, "ground_state": {"method": "r²SCAN", "program": "dft", "energy_above_hull_meV_per_atom": 43, "magnetic_order": "none"}, "run_times": {"this_property": ["r²SCAN single point with electric field gradients (20 atoms, 108 k-points): 16 s on 4 vCPUs (Intel Xeon)."]}}